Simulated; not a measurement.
{"formula": "AgPtSe4", "space_group": "Imma", "property": "Bader charges", "method": {"name": "r²SCAN+rVV10, with Bader's analysis of the density", "program": "our DFT code", "known_error": "In our tests on over 100 crystals, our DFT code's and VASP's mean charges of an element differed by 0.01 e in the median, and by about 0.3 e at most, in perchlorates, where our DFT code's match a calculation with all the electrons."}, "notes": ["Sites are numbered by element in the order of the structure's list, and are given only where an element's atoms differ by 0.05 e or more.", "A Bader charge is not an oxidation state: in a salt it's usually smaller, and in an alloy it also counts how the atoms share the space.", "Our own script averages the atoms' charges, and gives any maximum of the density on a bond between two like atoms of a non-metal or metalloid to those atoms.", "Electrons between the atoms, as in an electride, count as an atom's unless the density has a maximum there.", "The values leave out spin–orbit coupling."], "structure": {"cell": {"a": 6.902, "b": 7.232, "c": 11.515}, "sites": [["Ag", "4c", 0.25, 0.25, 0.25], ["Pt", "4a", 0, 0, 0], ["Se", "8h", 0, 0.0882, 0.7907], ["Se", "8i", 0.2465, 0.25, 0.0331]], "relaxed_in": "r²SCAN+rVV10", "starting_structure": "a calculated one from the Alexandria database"}, "values": {"mean_charges_e": {"Ag": 0.29, "Pt": 0.19, "Se": -0.12}, "charges_of_unlike_sites_e": {"Se1": -0.04, "Se2": -0.2}, "mean_basin_volumes_Å3": {"Ag": 20.0, "Pt": 17.4, "Se": 26.6}}, "ground_state": {"method": "r²SCAN+rVV10", "program": "our DFT code", "energy_above_hull_meV_per_atom": 109, "magnetic_order": "none"}, "run_times": {"this_property": ["Our DFT code, r²SCAN+rVV10 single point with Bader charges (12 atoms, 300 k-points): 26 s on 16 vCPUs (Intel Xeon)."]}}